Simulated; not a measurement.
{"formula": "GdTaO4", "space_group": "P2/c", "property": "band gap and magnetic moments under pressure", "method": {"name": "r²SCAN, from cells of slightly less and more volume with the shape and atoms relaxed, at 0 K", "program": "dft", "known_error": "In our tests of r²SCAN on nine mostly stiff crystals without moments, the gap's dE/d ln V was on average 1.0 eV from the measured one and its dE/dP 7 meV per GPa, though a soft crystal's error per GPa can be many times that, and those tests say nothing of a magnet's slopes."}, "notes": ["The slopes leave out spin–orbit coupling, which can change them.", "The remaining notes are on the crystal's structure and ground state.", "In a wide-gap oxide of Ti, V, Nb, Ta, Mo or W, the gap in r²SCAN is typically 0 to 15% below the measured edge of absorption, by our tests.", "r²SCAN can choose the wrong magnetic order, or give one to a crystal that really has none."], "caution": "Some of these results are doubtful; see the notes after them.", "structure": {"cell": {"a": 5.167, "b": 5.514, "c": 5.356, "beta": 96.68}, "sites": [["Gd", "2e", 0, 0.2342, 0.25], ["Ta", "2f", 0.5, 0.6914, 0.25], ["O", "4g", 0.2534, 0.0876, 0.604], ["O", "4g", 0.2713, 0.437, 0.9921]], "relaxed_in": "r²SCAN", "starting_structure": "a calculated one from the Materials Project"}, "values": {"gap_slope_with_pressure_meV_per_GPa": 4.9, "gap_slope_with_log_volume_eV": -0.76, "least_direct_gap_slope_with_log_volume_eV": -1.93, "log_moment_slope_with_log_volume": 0.02, "hydrostatic_bulk_modulus_GPa": 155}, "ground_state": {"method": "r²SCAN", "program": "dft", "energy_above_hull_meV_per_atom": 0, "band_gap_eV": 4.5, "band_gap_with_spin_orbit_eV": 4.47, "magnetic_order": "antiferromagnetic"}, "notes_on_the_results": {"notes": ["With 2% less and more volume (steps of 0.02 in ln V), and the shape and atoms relaxed, in the same magnetic order, the pressure changes by +3.27 and −2.93 GPa, which is a bulk modulus of 155 GPa. Each 1% of volume changes a by 0.24%, b by 0.53% and c by 0.23%, and the angles too.", "The r²SCAN gap changes by +17 meV when squeezed and by −13 meV when stretched, so dE/d ln V is −0.76 eV and dE/dP is 4.9 meV per GPa.", "The least direct gap changes by +37 meV when squeezed and by −40 meV when stretched, so its dE/d ln V is −1.93 eV and its dE/dP is 12.5 meV per GPa.", "The integral of the spin density's size, which is 1.18 μB per atom, changes by −0.04% when squeezed and by +0.04% when stretched, so d ln m/d ln V is 0.02.", "A slope of under 1 eV in the volume is within the method's error, so even its sign is unsure."]}, "run_times": {"this_property": ["r²SCAN relaxation in a fixed cell, 9 runs (12 atoms, 280 k-points, spin-polarised): from 37 s (2 steps) to 4.8 min (8 steps) on 16 vCPUs (AMD EPYC), summing to 14 min.", "r²SCAN single point with band energies, 3 runs (12 atoms, 280 k-points, bands at 82 k-points, spin-polarised): 25 to 27 s each on 16 vCPUs (AMD EPYC), summing to 79 s.", "Together these used 4.1 vCPU-hours."]}}